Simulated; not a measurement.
{"series": "On α-AlF₃(01-12) at its sixfold site, one Al atom takes one HCOO after another", "what_changes": "their number", "about": "These values are gathered from the members' own records, and the series may have further members that aren't given here. A pair of members is compared in the methods that have both. The methods disagree on it if two put it in opposite orders, each by more than any stated margin, and it's otherwise too close to tell if one is within that margin. Signs are counted likewise. A percentage is null where the mean size is within the margin. Agreement between methods doesn't show that they're right.", "quantities": [{"quantity": "the energy to take up the last ligand from its acid, in eV", "methods_and_checks": ["A model of a step in thermal atomic layer etching. Materials and reagents are varied systematically, so this pair needn't be a known or workable etch. Each value is the energy of its equation's right side less the left, so a large positive one is a very unfavourable step. What isn't in square brackets is a gas. Each gas is the one written molecule, though some would condense or form dimers, as those of Al and Ga do strongly. Plane-wave PAW DFT, with no zero-point terms. Learned potentials proposed the structures, r²SCAN+rVV10 converged them, and any other method is a single point on those. RPBE has no dispersion term, so can put a state that dispersion binds, as it does a large adsorbed molecule, far too high. This sort missed our check against the temperatures at which chlorosilanes and TiCl₄ begin to etch fluoride powders, which tests only an order. Over 17 cases, the energy of an atom's whole removal from one flat face in r²SCAN+rVV10 put 28 of 38 like pairs (74%) in the measured order, where the mark was 75% and chance gives 50%. Those cases rest on seven slabs, and no other ligand or sort of surface was tested. With two or more ligands on the atom, one search alone can miss a far lower form. "], "members": [{"member": "1", "note": "[surface] + HCOOH → [Al with 1 HCOO] + HF.", "r²SCAN+rVV10": -1.12, "HSE06-D3(BJ)": -1.06, "rev-vdW-DF2": -0.97, "RPBE": -0.48, "ωB97M-V": -1.13}, {"member": "2", "note": "[Al with 1 HCOO] + HCOOH → [Al with 2 HCOO] + HF. By a learned potential, the surface with 2 HCOO on its Al atom and 2 F fewer is metastable by about 0.8 eV.", "r²SCAN+rVV10": -0.21, "HSE06-D3(BJ)": -0.15, "rev-vdW-DF2": -0.1, "RPBE": 0.45, "ωB97M-V": -0.25}, {"member": "3", "note": "[Al with 2 HCOO] + HCOOH → [Al with 3 HCOO] + HF. By a learned potential, the surface with 2 HCOO on its Al atom and 2 F fewer is metastable by about 0.8 eV.", "r²SCAN+rVV10": 0.19, "HSE06-D3(BJ)": 0.28, "rev-vdW-DF2": 0.29, "RPBE": 0.88, "ωB97M-V": 0.16}], "agreement": {"margin": 0.03, "all methods but RPBE": {"on_each_member's_sign": {"agree": 3, "disagree": 0}, "on_each_pair's_order": {"agree": 3, "disagree": 0}}, "all methods": {"on_each_member's_sign": {"agree": 2, "disagree": 1}, "on_each_pair's_order": {"agree": 3, "disagree": 0}}, "HSE06-D3(BJ) against r²SCAN+rVV10": {"on_each_member's_sign": {"agree": 3, "disagree": 0}, "on_each_pair's_order": {"agree": 3, "disagree": 0}, "mean_difference": 0.07, "mean_absolute_difference_as_percent_of_the_mean_size": 13.8, "mean_absolute_difference_in_changes_between_members_as_percent_of_their_mean_size": 2.3}, "rev-vdW-DF2 against r²SCAN+rVV10": {"on_each_member's_sign": {"agree": 3, "disagree": 0}, "on_each_pair's_order": {"agree": 3, "disagree": 0}, "mean_difference": 0.12, "mean_absolute_difference_as_percent_of_the_mean_size": 23.7, "mean_absolute_difference_in_changes_between_members_as_percent_of_their_mean_size": 3.8}, "ωB97M-V against r²SCAN+rVV10": {"on_each_member's_sign": {"agree": 3, "disagree": 0}, "on_each_pair's_order": {"agree": 3, "disagree": 0}, "mean_difference": -0.0267, "mean_absolute_difference_as_percent_of_the_mean_size": 5.3, "mean_absolute_difference_in_changes_between_members_as_percent_of_their_mean_size": 2.3}, "RPBE against r²SCAN+rVV10": {"on_each_member's_sign": {"agree": 2, "disagree": 1}, "on_each_pair's_order": {"agree": 3, "disagree": 0}, "mean_difference": 0.663, "mean_absolute_difference_as_percent_of_the_mean_size": 130.9, "mean_absolute_difference_in_changes_between_members_as_percent_of_their_mean_size": 3.8}}}, {"quantity": "the energy for the atom to leave with its ligands, in eV", "methods_and_checks": ["A model of a step in thermal atomic layer etching. Materials and reagents are varied systematically, so this pair needn't be a known or workable etch. Each value is the energy of its equation's right side less the left, so a large positive one is a very unfavourable step. What isn't in square brackets is a gas. Each gas is the one written molecule, though some would condense or form dimers, as those of Al and Ga do strongly. Plane-wave PAW DFT, with no zero-point terms. Learned potentials proposed the structures, r²SCAN+rVV10 converged them, and any other method is a single point on those. RPBE has no dispersion term, so can put a state that dispersion binds, as it does a large adsorbed molecule, far too high. This sort missed our check against the temperatures at which chlorosilanes and TiCl₄ begin to etch fluoride powders, which tests only an order. Over 17 cases, the energy of an atom's whole removal from one flat face in r²SCAN+rVV10 put 28 of 38 like pairs (74%) in the measured order, where the mark was 75% and chance gives 50%. Those cases rest on seven slabs, and no other ligand or sort of surface was tested. With two or more ligands on the atom, one search alone can miss a far lower form. "], "members": [{"member": "1", "note": "[Al with 1 HCOO] → [vacancy] + AlF₂(HCOO). In r²SCAN+rVV10 the vacancy can heal by 0.8 eV.", "r²SCAN+rVV10": 6.53, "HSE06-D3(BJ)": 6.01, "rev-vdW-DF2": 5.53, "RPBE": 3.63, "ωB97M-V": 6.32}, {"member": "2", "note": "[Al with 2 HCOO] → [vacancy] + AlF(HCOO)₂. By a learned potential, the surface with 2 HCOO on its Al atom and 2 F fewer is metastable by about 0.8 eV. In r²SCAN+rVV10 the vacancy can heal by 0.8 eV.", "r²SCAN+rVV10": 6.86, "HSE06-D3(BJ)": 6.29, "rev-vdW-DF2": 5.8, "RPBE": 3.47, "ωB97M-V": 6.69}, {"member": "3", "note": "[Al with 3 HCOO] → [vacancy] + Al(HCOO)₃. By a learned potential, the surface with 3 HCOO on its Al atom and 3 F fewer is metastable by about 0.8 eV. In r²SCAN+rVV10 the vacancy can heal by 0.8 eV.", "r²SCAN+rVV10": 6.7, "HSE06-D3(BJ)": 6.07, "rev-vdW-DF2": 5.61, "RPBE": 2.85, "ωB97M-V": 6.56}], "agreement": {"margin": 0.03, "all methods but RPBE": {"on_each_member's_sign": {"agree": 3, "disagree": 0}, "on_each_pair's_order": {"agree": 3, "disagree": 0}}, "all methods": {"on_each_member's_sign": {"agree": 3, "disagree": 0}, "on_each_pair's_order": {"agree": 1, "disagree": 2}}, "HSE06-D3(BJ) against r²SCAN+rVV10": {"on_each_member's_sign": {"agree": 3, "disagree": 0}, "on_each_pair's_order": {"agree": 3, "disagree": 0}, "mean_difference": -0.573, "mean_absolute_difference_as_percent_of_the_mean_size": 8.6, "mean_absolute_difference_in_changes_between_members_as_percent_of_their_mean_size": 33.3}, "rev-vdW-DF2 against r²SCAN+rVV10": {"on_each_member's_sign": {"agree": 3, "disagree": 0}, "on_each_pair's_order": {"agree": 3, "disagree": 0}, "mean_difference": -1.05, "mean_absolute_difference_as_percent_of_the_mean_size": 15.7, "mean_absolute_difference_in_changes_between_members_as_percent_of_their_mean_size": 27.3}, "ωB97M-V against r²SCAN+rVV10": {"on_each_member's_sign": {"agree": 3, "disagree": 0}, "on_each_pair's_order": {"agree": 3, "disagree": 0}, "mean_difference": -0.173, "mean_absolute_difference_as_percent_of_the_mean_size": 2.6, "mean_absolute_difference_in_changes_between_members_as_percent_of_their_mean_size": 21.2}, "RPBE against r²SCAN+rVV10": {"on_each_member's_sign": {"agree": 3, "disagree": 0}, "on_each_pair's_order": {"agree": 1, "disagree": 2}, "mean_difference": -3.38, "mean_absolute_difference_as_percent_of_the_mean_size": 50.5, "mean_absolute_difference_in_changes_between_members_as_percent_of_their_mean_size": 287.9}}}, {"quantity": "the energy of the whole removal from this site, in eV", "methods_and_checks": ["A model of a step in thermal atomic layer etching. Materials and reagents are varied systematically, so this pair needn't be a known or workable etch. Each value is the energy of its equation's right side less the left, so a large positive one is a very unfavourable step. What isn't in square brackets is a gas. Each gas is the one written molecule, though some would condense or form dimers, as those of Al and Ga do strongly. Plane-wave PAW DFT, with no zero-point terms. Learned potentials proposed the structures, r²SCAN+rVV10 converged them, and any other method is a single point on those. RPBE has no dispersion term, so can put a state that dispersion binds, as it does a large adsorbed molecule, far too high. This sort missed our check against the temperatures at which chlorosilanes and TiCl₄ begin to etch fluoride powders, which tests only an order. Over 17 cases, the energy of an atom's whole removal from one flat face in r²SCAN+rVV10 put 28 of 38 like pairs (74%) in the measured order, where the mark was 75% and chance gives 50%. Those cases rest on seven slabs, and no other ligand or sort of surface was tested. With two or more ligands on the atom, one search alone can miss a far lower form. "], "members": [{"member": "1", "note": "[surface] + HCOOH → [vacancy] + AlF₂(HCOO) + HF. In r²SCAN+rVV10 the vacancy can heal by 0.8 eV.", "r²SCAN+rVV10": 5.4, "HSE06-D3(BJ)": 4.96, "rev-vdW-DF2": 4.55, "RPBE": 3.15, "ωB97M-V": 5.19}, {"member": "2", "note": "[surface] + 2 HCOOH → [vacancy] + AlF(HCOO)₂ + 2 HF. In r²SCAN+rVV10 the vacancy can heal by 0.8 eV.", "r²SCAN+rVV10": 5.52, "HSE06-D3(BJ)": 5.08, "rev-vdW-DF2": 4.73, "RPBE": 3.43, "ωB97M-V": 5.31}, {"member": "3", "note": "[surface] + 3 HCOOH → [vacancy] + Al(HCOO)₃ + 3 HF. In r²SCAN+rVV10 the vacancy can heal by 0.8 eV.", "r²SCAN+rVV10": 5.55, "HSE06-D3(BJ)": 5.15, "rev-vdW-DF2": 4.83, "RPBE": 3.7, "ωB97M-V": 5.34}], "agreement": {"margin": 0.03, "all methods but RPBE": {"on_each_member's_sign": {"agree": 3, "disagree": 0}, "on_each_pair's_order": {"agree": 2, "disagree": 0, "too_close_to_tell": 1}}, "all methods": {"on_each_member's_sign": {"agree": 3, "disagree": 0}, "on_each_pair's_order": {"agree": 2, "disagree": 0, "too_close_to_tell": 1}}, "HSE06-D3(BJ) against r²SCAN+rVV10": {"on_each_member's_sign": {"agree": 3, "disagree": 0}, "on_each_pair's_order": {"agree": 2, "disagree": 0, "too_close_to_tell": 1}, "mean_difference": -0.427, "mean_absolute_difference_as_percent_of_the_mean_size": 7.8, "mean_absolute_difference_in_changes_between_members_as_percent_of_their_mean_size": 26.7}, "rev-vdW-DF2 against r²SCAN+rVV10": {"on_each_member's_sign": {"agree": 3, "disagree": 0}, "on_each_pair's_order": {"agree": 2, "disagree": 0, "too_close_to_tell": 1}, "mean_difference": -0.787, "mean_absolute_difference_as_percent_of_the_mean_size": 14.3, "mean_absolute_difference_in_changes_between_members_as_percent_of_their_mean_size": 86.7}, "ωB97M-V against r²SCAN+rVV10": {"on_each_member's_sign": {"agree": 3, "disagree": 0}, "on_each_pair's_order": {"agree": 2, "disagree": 0, "too_close_to_tell": 1}, "mean_difference": -0.21, "mean_absolute_difference_as_percent_of_the_mean_size": 3.8, "mean_absolute_difference_in_changes_between_members_as_percent_of_their_mean_size": 0.0}, "RPBE against r²SCAN+rVV10": {"on_each_member's_sign": {"agree": 3, "disagree": 0}, "on_each_pair's_order": {"agree": 2, "disagree": 0, "too_close_to_tell": 1}, "mean_difference": -2.06, "mean_absolute_difference_as_percent_of_the_mean_size": 37.6, "mean_absolute_difference_in_changes_between_members_as_percent_of_their_mean_size": 266.7}}}, {"quantity": "the energy of the whole removal from the bulk crystal, in eV", "methods_and_checks": ["A model of a step in thermal atomic layer etching. Materials and reagents are varied systematically, so this pair needn't be a known or workable etch. Each value is the energy of its equation's right side less the left, so a large positive one is a very unfavourable step. What isn't in square brackets is a gas. Each gas is the one written molecule, though some would condense or form dimers, as those of Al and Ga do strongly. Plane-wave PAW DFT, with no zero-point terms. Learned potentials proposed the structures, r²SCAN+rVV10 converged them, and any other method is a single point on those. RPBE has no dispersion term, so can put a state that dispersion binds, as it does a large adsorbed molecule, far too high. This sort missed our check against the temperatures at which chlorosilanes and TiCl₄ begin to etch fluoride powders, which tests only an order. Over 17 cases, the energy of an atom's whole removal from one flat face in r²SCAN+rVV10 put 28 of 38 like pairs (74%) in the measured order, where the mark was 75% and chance gives 50%. Those cases rest on seven slabs, and no other ligand or sort of surface was tested. With two or more ligands on the atom, one search alone can miss a far lower form. "], "members": [{"member": "1", "note": "[Al's share of the crystal] + HCOOH → AlF₂(HCOO) + HF.", "r²SCAN+rVV10": 3.08, "HSE06-D3(BJ)": 2.79, "rev-vdW-DF2": 2.57, "RPBE": 1.64, "ωB97M-V": 2.92}, {"member": "2", "note": "[Al's share of the crystal] + 2 HCOOH → AlF(HCOO)₂ + 2 HF.", "r²SCAN+rVV10": 3.2, "HSE06-D3(BJ)": 2.92, "rev-vdW-DF2": 2.75, "RPBE": 1.92, "ωB97M-V": 3.04}, {"member": "3", "note": "[Al's share of the crystal] + 3 HCOOH → Al(HCOO)₃ + 3 HF.", "r²SCAN+rVV10": 3.22, "HSE06-D3(BJ)": 2.98, "rev-vdW-DF2": 2.85, "RPBE": 2.19, "ωB97M-V": 3.07}], "agreement": {"margin": 0.03, "all methods but RPBE": {"on_each_member's_sign": {"agree": 3, "disagree": 0}, "on_each_pair's_order": {"agree": 2, "disagree": 0, "too_close_to_tell": 1}}, "all methods": {"on_each_member's_sign": {"agree": 3, "disagree": 0}, "on_each_pair's_order": {"agree": 2, "disagree": 0, "too_close_to_tell": 1}}, "HSE06-D3(BJ) against r²SCAN+rVV10": {"on_each_member's_sign": {"agree": 3, "disagree": 0}, "on_each_pair's_order": {"agree": 2, "disagree": 0, "too_close_to_tell": 1}, "mean_difference": -0.27, "mean_absolute_difference_as_percent_of_the_mean_size": 8.5, "mean_absolute_difference_in_changes_between_members_as_percent_of_their_mean_size": 35.7}, "rev-vdW-DF2 against r²SCAN+rVV10": {"on_each_member's_sign": {"agree": 3, "disagree": 0}, "on_each_pair's_order": {"agree": 2, "disagree": 0, "too_close_to_tell": 1}, "mean_difference": -0.443, "mean_absolute_difference_as_percent_of_the_mean_size": 14.0, "mean_absolute_difference_in_changes_between_members_as_percent_of_their_mean_size": 100.0}, "ωB97M-V against r²SCAN+rVV10": {"on_each_member's_sign": {"agree": 3, "disagree": 0}, "on_each_pair's_order": {"agree": 2, "disagree": 0, "too_close_to_tell": 1}, "mean_difference": -0.157, "mean_absolute_difference_as_percent_of_the_mean_size": 4.9, "mean_absolute_difference_in_changes_between_members_as_percent_of_their_mean_size": 7.1}, "RPBE against r²SCAN+rVV10": {"on_each_member's_sign": {"agree": 3, "disagree": 0}, "on_each_pair's_order": {"agree": 2, "disagree": 0, "too_close_to_tell": 1}, "mean_difference": -1.25, "mean_absolute_difference_as_percent_of_the_mean_size": 39.5, "mean_absolute_difference_in_changes_between_members_as_percent_of_their_mean_size": 292.9}}}]}